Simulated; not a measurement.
{"formula": "Na2MgSiO4", "space_group": "Pc", "property": "large polarons", "method": {"name": "r²SCAN, by Fröhlich's model and Feynman's solution of it, from the band masses, the Born charges and the vibrations at Γ", "program": "dft", "known_error": "In our tests on six simple semiconductors and halides, the electrons' coupling lay within 20% of the value that follows from measurements in five (listed by Devreese, arXiv:cond-mat/0004497) and was half of it in CuCl (whose measured phonon we took from memory), and holes, edges of d or f bands and compounds of Pb, Bi or Po weren't tested."}, "notes": ["Masses are in electron masses, at the polar phonons' energy from each band edge, and α is the Fröhlich coupling. The model leaves out short-range forces, which can trap a carrier whatever its α.", "Here k is in the reciprocal vectors of the cell that is given.", "The remaining notes are on the crystal's structure and ground state.", "The gap in r²SCAN is typically 20 to 30% too narrow, by our tests."], "caution": "Some of these results are doubtful; see the notes after them.", "values": {"electron_frohlich_coupling": 2.23, "electron_polaron_binding_meV": 154, "electron_polaron_mass_m_e": 0.7, "hole_frohlich_coupling": 7.96, "hole_polaron_binding_meV": null, "hole_polaron_mass_m_e": null, "mean_longitudinal_polar_phonon_meV": 67}, "structure": {"cell": {"a": 5.246, "b": 5.491, "c": 8.725, "beta": 126.8}, "sites": [["Na", "2a", 0, 0.1702, 0], ["Na", "2a", 0.2516, 0.3161, 0.7553], ["Mg", "2a", 0.735, 0.3147, 0.2494], ["Si", "2a", 0.483, 0.1864, 0.502], ["O", "2a", 0.1458, 0.2122, 0.4729], ["O", "2a", 0.4328, 0.2893, 0.3095], ["O", "2a", 0.5873, 0.1016, 0.0321], ["O", "2a", 0.7544, 0.3436, 0.6928]], "relaxed_in": "r²SCAN", "starting_structure": "a measured one from the Crystallography Open Database"}, "ground_state": {"method": "r²SCAN", "program": "dft", "energy_above_hull_meV_per_atom": 0, "magnetic_order": "none"}, "notes_on_the_results": {"notes": ["ε∞ is 2.41 and ε₀ is 5.26, and 1/ε∞ − 1/ε₀, as a mean over directions, is 0.224. The longitudinal polar modes that screen most lie between 32 and 123 meV. One mean stands for them only roughly.", "Electrons, at Γ: the conductivity mass is 0.46, and α uses ⟨√m⟩² = 0.46. Summed over the polar modes, α is 2.23, and with a mean phonon of 67 meV the length √(ħ/2mω) is 11.2 Å. The polaron is bound by 154 meV, and its mass is 0.70.", "Holes, at the zone-boundary point k = (0.5, 0, 0): the conductivity mass is 5.1, and α uses ⟨√m⟩² = 5.8. Summed over the polar modes, α is 7.96, and with a mean phonon of 67 meV the length √(ħ/2mω) is 3.1 Å. The polaron is bound by 646 meV, and its mass is 400. With the band's anisotropy, the coupling is taken to add to the polaron's mass as α = 9.37 would in a round band. By direction and band, the masses run from about 2.5 to 9.6 or more, so one mass stands for them only roughly. The polaron's binding and mass count as no value, since so strongly coupled a carrier may well trap itself and hop, which a large polaron's model doesn't describe. Another valley at the zone-boundary point k = (0, 0.5, 0), 0.11 eV further from the gap, is left out."]}, "run_times": {"this_property": ["r²SCAN DFPT Γ-point phonons, permittivity and Born charges with their ground state (16 atoms, 54 k-points, further k-points of its own for the field's response): 68 s on 4 vCPUs (AMD EPYC 9R45).", "r²SCAN single point with band energies, 2 runs (16 atoms, 54 k-points, bands at 105 k-points): 13 to 15 s each on 16 vCPUs (AMD EPYC).", "r²SCAN single point with band energies, 3 runs (16 atoms, 54 k-points, bands at 5 k-points): 12 to 14 s each on 4 vCPUs (AMD EPYC), summing to 39 s.", "Together these used 15 vCPU-minutes."]}}